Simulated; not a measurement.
{"material": "amorphous SiO₂/largely crystalline HfO₂ with an oxide layer of 75% Be and 25% Sr", "family": "dipole layers between amorphous silica and largely crystalline hafnia", "design": {"dopant": "Be", "codopant": "Sr", "share": 25}, "added_cations_1e14_per_cm2": {"Be": 5.44, "Sr": 1.81}, "method": "Learned potentials made this structure. NEP89 quenched the two films, and PET-MAD relaxed them, and then, with every mass set to 25 u, melted the middle of the stack at 5000 K, held it at 3200 K for 4.5 ps, cooled it to 1400 K in 9 ps and then to 100 K, and relaxed it. r²SCAN at 500 eV (PAW, Γ point, dipole correction) then relaxed it for up to 12 steps, towards 0.12 eV/Å. Atoms tagged 0 stayed where the potentials put them, and those tagged 2 moved as one body. The undoped stacks' and crystalline oxides' values were calculated beforehand in the DFT code, with the same PAW files. A threshold shift is the vacuum step of a blank, which is the same stack with a layer of HfO₂, less this stack's.", "check_against_measurements": "This method missed its check: for six elements, differences between mean shifts were 0.32 V off, where 0.25 was allowed and predicting no change gives 0.44. That supports a large change's direction, and not its size. The other quantities are unchecked. No measured shift was compared for Be. Measured with Sr alone, in other stacks: the most negative of five caps of unknown dose (Kirsch et al., Applied Physics Letters, 2008), whose shifts were 0.25 to 0.6 V in size (Sivasubramani et al., VLSI Symposium 2007).", "limits": "There is no silicon channel, gate metal or fixed charge, and the layer was put at the interface by hand. The potentials have no explicit long-range electrostatics. PET-MAD's energies favour large dipoles more than r²SCAN's do, so it probably exaggerates differences between layers. The slab's free faces can set its gap. The melt's height is fixed by an assumed volume for each oxide, which the added thickness mostly repeats.", "note": "This is one small glass. Its step scatters from glass to glass by 0.6 to 1.2 V, depending on the layer, so only the mean of many is a prediction. A state's shares are as the DFT code divides it among the atoms, and another division would give other shares.", "zero_of_the_shifts": "The blank only adds HfO₂ to HfO₂, which should shift nothing, yet its vacuum step lies 0.26 ± 0.05 V from that of the stack with no layer, for an unknown cause. So the zero of these shifts is unsure by about that much, and those from the blank were mostly more negative than the measured ones.", "threshold_shift_of_all_cells_V": {"mean": -0.321, "standard_error": 0.072, "cells": 128, "mean_from_the_stack_with_no_layer": -0.056}, "r2SCAN": {"vacuum_step_hafnia_less_silica_eV": -0.173, "slab_gap_eV": 4.231, "highest_filled_state_shares": {"O": 0.94, "Si": 0.0, "Hf": 0.05, "Be": 0.0, "Sr": 0.0}, "lowest_empty_state_shares": {"O": 0.44, "Si": 0.05, "Hf": 0.49, "Be": 0.01, "Sr": 0.01}, "threshold_shift_V": -1.411, "largest_force_left_eV_per_angstrom": 0.058, "dopants": {"Be": {"effective_coordination_number": 3.14, "oxygen_bond_angstrom": 1.599, "share_of_its_oxygens_on_Si": 0.35, "share_of_its_oxygens_on_Hf": 0.65}, "Sr": {"effective_coordination_number": 5.73, "oxygen_bond_angstrom": 2.627, "share_of_its_oxygens_on_Si": 0.82, "share_of_its_oxygens_on_Hf": 0.45}}, "Si_O_Si_bridges": 41, "oxygens_on_one_Si": 14, "O_O_bonds": 0}, "structure_from_the_learned_potentials": {"cell_angstrom": [10.5, 10.5, 28.0], "elements": "O O Si O O O O Si O O O Si O O O Si O Si Si O O O O O O O Si O Si Si O O O Si O O Si O Si O Si O O O O Si O O Si O Si O O O O Si O O Si O O Si Si O O Si Si O Si Si O O O Hf O Hf O Hf Hf Hf Hf Hf O O O O O Hf O O O O O O O Hf O Hf O Hf O Hf O O Hf O Hf O Hf O O O Hf O O O O Hf O O O O O Hf O Hf Hf O O O Hf O Hf O O O O Hf O Hf O O O O O O O O Be Sr Be O Sr Be O O Be O Be Be", "tags": "0111011001111001111101001101100101010000011001100000110001111011000011011112221212222212111212112221222111221211112221221212112112111111222221211111111111111111", "positions_angstrom": [[8.967, 6.445, 8.498], [8.556, 0.046, 10.927], [0.34, 2.247, 11.026], [5.004, 6.692, 10.152], [9.405, 0.626, 8.384], [8.819, 6.577, 12.92], [9.223, 5.127, 10.663], [9.169, 3.607, 6.629], [5.308, 5.463, 5.671], [7.841, 1.64, 12.888], [3.473, 2.348, 14.379], [8.239, 6.087, 11.522], [5.937, 7.82, 12.464], [7.286, 8.563, 8.262], [1.901, 3.538, 7.911], [2.288, 9.414, 11.721], [7.692, 10.38, 15.054], [2.006, 4.314, 9.293], [9.725, 10.387, 9.767], [2.768, 9.66, 10.139], [4.008, 9.13, 7.751], [3.573, 4.72, 9.488], [6.119, 5.39, 8.103], [0.86, 5.498, 9.172], [5.517, 10.196, 11.487], [10.354, 0.108, 14.572], [3.455, 10.267, 8.746], [9.244, 2.522, 10.8], [5.103, 9.222, 12.723], [6.698, 5.622, 6.551], [3.082, 10.198, 5.589], [0.481, 0.699, 10.479], [2.336, 0.606, 7.923], [9.126, 0.236, 15.627], [7.866, 4.524, 6.204], [2.133, 0.249, 12.677], [9.377, 0.523, 6.758], [7.292, 7.122, 6.196], [1.704, 3.716, 6.309], [3.676, 7.601, 5.456], [1.979, 0.696, 6.328], [3.574, 8.645, 12.461], [6.755, 5.435, 11.676], [3.804, 6.419, 7.635], [4.608, 0.813, 9.269], [7.424, 2.845, 13.934], [6.645, 1.858, 10.5], [8.884, 2.026, 6.305], [8.414, 7.812, 9.173], [9.402, 3.874, 8.214], [4.685, 5.792, 8.826], [0.396, 0.261, 6.18], [1.41, 3.262, 10.394], [7.473, 2.614, 15.465], [2.661, 4.949, 5.746], [9.754, 5.168, 9.119], [0.123, 4.007, 5.947], [0.518, 2.529, 12.656], [8.007, 1.568, 11.281], [4.514, 5.607, 12.741], [7.949, 7.466, 10.67], [7.172, 8.71, 6.628], [10.421, 3.668, 13.746], [4.29, 2.005, 11.749], [8.358, 9.813, 6.259], [4.127, 9.036, 6.134], [3.829, 6.07, 6.052], [2.122, 2.226, 5.752], [5.438, 6.453, 11.712], [5.186, 1.128, 10.771], [5.762, 9.239, 5.962], [9.723, 8.81, 9.416], [9.259, 9.583, 16.876], [5.62, 0.309, 18.318], [5.282, 9.89, 14.139], [3.933, 9.253, 21.01], [0.431, 5.372, 22.49], [2.18, 1.417, 22.113], [1.667, 1.227, 14.316], [7.428, 4.009, 21.02], [5.622, 5.067, 18.398], [2.181, 6.669, 22.118], [9.171, 5.419, 20.538], [7.433, 7.817, 22.544], [9.169, 0.168, 20.527], [0.431, 7.815, 22.54], [2.21, 0.949, 16.248], [0.43, 4.006, 21.015], [3.976, 9.404, 18.831], [6.145, 6.9, 17.756], [7.482, 9.542, 18.88], [5.684, 8.139, 20.729], [9.077, 6.935, 17.866], [2.18, 5.418, 20.534], [1.384, 6.333, 17.197], [9.124, 0.494, 18.473], [7.428, 2.564, 22.542], [7.43, 9.255, 21.01], [9.177, 2.893, 20.726], [0.332, 7.92, 17.109], [9.18, 8.139, 20.726], [0.429, 9.254, 21.011], [7.425, 0.122, 22.484], [5.472, 3.614, 16.939], [7.554, 8.162, 17.315], [0.419, 9.377, 18.817], [9.176, 1.418, 22.112], [5.679, 2.892, 20.728], [2.135, 0.079, 18.245], [5.682, 5.421, 20.536], [3.821, 1.362, 18.253], [10.212, 7.474, 15.239], [8.851, 5.95, 14.885], [0.47, 2.818, 15.018], [3.932, 0.119, 22.483], [2.182, 2.889, 20.723], [0.431, 2.562, 22.535], [0.178, 3.119, 17.113], [5.678, 0.169, 20.524], [3.931, 7.814, 22.54], [5.504, 1.167, 16.287], [2.181, 8.139, 20.726], [0.497, 1.471, 18.459], [5.682, 6.668, 22.123], [0.395, 4.21, 18.837], [2.251, 5.087, 18.449], [5.678, 1.415, 22.113], [9.405, 1.503, 16.617], [3.936, 4.032, 18.989], [0.422, 0.122, 22.483], [3.833, 2.431, 16.49], [7.288, 1.518, 18.131], [4.153, 7.977, 17.143], [5.785, 9.335, 16.848], [4.58, 7.159, 15.385], [2.182, 3.637, 16.95], [7.427, 5.372, 22.5], [9.179, 6.669, 22.122], [3.927, 2.561, 22.542], [3.931, 4.006, 21.017], [2.178, 0.166, 20.53], [3.821, 6.397, 18.253], [3.93, 5.371, 22.492], [2.249, 8.875, 16.936], [7.515, 7.489, 15.427], [5.909, 3.286, 13.425], [8.766, 3.874, 13.676], [0.417, 5.16, 13.855], [8.793, 5.31, 18.057], [9.35, 8.942, 12.987], [5.742, 4.846, 13.489], [7.538, 4.586, 18.758], [2.34, 6.782, 13.826], [6.09, 10.364, 15.381], [1.059, 8.442, 12.045], [9.337, 4.67, 16.597], [4.5, 2.481, 13.167], [6.692, 5.485, 14.505], [6.614, 2.376, 16.701], [6.085, 6.795, 15.061]]}, "structure_after_r2SCAN": {"cell_angstrom": [10.5, 10.5, 28.0], "elements": "O O Si O O O O Si O O O Si O O O Si O Si Si O O O O O O O Si O Si Si O O O Si O O Si O Si O Si O O O O Si O O Si O Si O O O O Si O O Si O O Si Si O O Si Si O Si Si O O O Hf O Hf O Hf Hf Hf Hf Hf O O O O O Hf O O O O O O O Hf O Hf O Hf O Hf O O Hf O Hf O Hf O O O Hf O O O O Hf O O O O O Hf O Hf Hf O O O Hf O Hf O O O O Hf O Hf O O O O O O O O Be Sr Be O Sr Be O O Be O Be Be", "tags": "0111011001111001111101001101100101010000011001100000110001111011000011011112221212222212111212112221222111221211112221221212112112111111222221211111111111111111", "positions_angstrom": [[8.967, 6.445, 8.498], [8.641, -0.04, 10.89], [0.394, 2.171, 10.935], [5.005, 6.679, 10.151], [9.405, 0.626, 8.384], [8.877, 6.449, 12.855], [9.238, 5.055, 10.64], [9.169, 3.607, 6.629], [5.308, 5.463, 5.671], [7.902, 1.545, 12.8], [3.557, 2.232, 14.312], [8.252, 6.022, 11.472], [6.001, 7.699, 12.456], [7.286, 8.563, 8.262], [1.901, 3.538, 7.911], [2.342, 9.283, 11.649], [7.793, 10.233, 14.884], [2.009, 4.32, 9.286], [9.79, 10.333, 9.719], [2.788, 9.581, 10.081], [4.008, 9.13, 7.751], [3.573, 4.722, 9.48], [6.119, 5.39, 8.103], [0.86, 5.498, 9.172], [5.588, 10.056, 11.377], [10.45, -0.014, 14.412], [3.455, 10.267, 8.746], [9.301, 2.443, 10.712], [5.153, 9.104, 12.629], [6.698, 5.622, 6.551], [3.082, 10.198, 5.589], [0.565, 0.636, 10.385], [2.336, 0.606, 7.923], [9.225, 0.084, 15.469], [7.866, 4.524, 6.204], [2.229, 0.108, 12.594], [9.377, 0.523, 6.758], [7.292, 7.122, 6.196], [1.704, 3.716, 6.309], [3.676, 7.601, 5.456], [1.979, 0.696, 6.328], [3.642, 8.499, 12.343], [6.784, 5.353, 11.556], [3.804, 6.419, 7.635], [4.608, 0.813, 9.269], [7.508, 2.738, 13.854], [6.716, 1.747, 10.422], [8.884, 2.026, 6.305], [8.414, 7.812, 9.173], [9.402, 3.874, 8.214], [4.685, 5.792, 8.826], [0.396, 0.261, 6.18], [1.439, 3.242, 10.363], [7.612, 2.456, 15.367], [2.661, 4.949, 5.746], [9.754, 5.168, 9.119], [0.123, 4.007, 5.947], [0.583, 2.383, 12.559], [8.078, 1.48, 11.206], [4.568, 5.468, 12.698], [8.002, 7.448, 10.676], [7.172, 8.71, 6.628], [10.502, 3.528, 13.634], [4.38, 1.888, 11.73], [8.358, 9.813, 6.259], [4.127, 9.036, 6.134], [3.829, 6.07, 6.052], [2.122, 2.226, 5.752], [5.469, 6.352, 11.688], [5.265, 1.028, 10.741], [5.762, 9.239, 5.962], [9.762, 8.769, 9.334], [9.379, 9.402, 16.683], [5.75, 0.09, 18.156], [5.316, 9.831, 14.016], [4.075, 9.0, 20.81], [0.573, 5.119, 22.29], [2.322, 1.164, 21.913], [1.772, 1.099, 14.218], [7.57, 3.756, 20.82], [5.764, 4.879, 18.208], [2.323, 6.416, 21.918], [9.313, 5.166, 20.338], [7.575, 7.564, 22.345], [9.311, -0.084, 20.327], [0.573, 7.562, 22.34], [2.288, 0.78, 16.13], [0.572, 3.753, 20.815], [4.118, 9.165, 18.638], [6.279, 6.692, 17.516], [7.614, 9.321, 18.691], [5.826, 7.886, 20.529], [9.195, 6.728, 17.626], [2.322, 5.165, 20.334], [1.521, 6.148, 17.015], [9.249, 0.286, 18.307], [7.57, 2.311, 22.342], [7.572, 9.002, 20.81], [9.319, 2.64, 20.526], [0.475, 7.734, 16.928], [9.322, 7.886, 20.526], [0.572, 9.001, 20.811], [7.567, -0.131, 22.284], [5.602, 3.431, 16.759], [7.676, 7.979, 17.12], [0.551, 9.138, 18.618], [9.318, 1.166, 21.912], [5.821, 2.64, 20.528], [2.256, -0.133, 18.079], [5.824, 5.168, 20.336], [3.944, 1.132, 18.12], [10.374, 7.326, 15.05], [8.974, 5.801, 14.79], [0.574, 2.687, 14.894], [4.074, -0.134, 22.283], [2.324, 2.637, 20.523], [0.573, 2.309, 22.335], [0.314, 2.913, 16.975], [5.82, -0.083, 20.324], [4.073, 7.561, 22.34], [5.625, 0.997, 16.154], [2.323, 7.886, 20.526], [0.621, 1.246, 18.32], [5.824, 6.415, 21.923], [0.535, 4.013, 18.659], [2.395, 4.894, 18.264], [5.82, 1.162, 21.913], [9.523, 1.325, 16.478], [4.069, 3.808, 18.772], [0.564, -0.131, 22.283], [3.959, 2.261, 16.407], [7.408, 1.309, 17.986], [4.278, 7.785, 16.96], [5.915, 9.153, 16.658], [4.711, 7.03, 15.189], [2.302, 3.454, 16.785], [7.569, 5.119, 22.3], [9.321, 6.417, 21.922], [4.069, 2.309, 22.342], [4.073, 3.753, 20.817], [2.32, -0.086, 20.33], [3.966, 6.188, 18.058], [4.072, 5.119, 22.292], [2.381, 8.69, 16.729], [7.651, 7.398, 15.208], [5.98, 3.167, 13.383], [8.852, 3.752, 13.574], [0.503, 5.017, 13.704], [8.923, 5.108, 17.851], [9.395, 8.797, 12.917], [5.774, 4.713, 13.476], [7.676, 4.384, 18.541], [2.346, 6.676, 13.734], [6.194, 10.218, 15.239], [1.112, 8.309, 11.939], [9.483, 4.473, 16.427], [4.592, 2.359, 13.137], [6.796, 5.336, 14.417], [6.726, 2.191, 16.568], [6.22, 6.691, 14.885]]}, "run_times": ["melt and quench of 2 cells with the learned potential PET-MAD, 64 runs (160 atoms): 2,404 to 5,234 s each on 4 vCPUs (AMD EPYC, Intel Xeon).", "r²SCAN relaxation, 128 runs (160 atoms): 104 to 851 s each on 16 vCPUs (AMD EPYC, Intel Xeon).", "HSE06 single point, 4 runs (160 atoms): 372 to 573 s each on 16 vCPUs (AMD EPYC, Intel Xeon)."]}